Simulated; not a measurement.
{"property": "core-level binding energies and their shifts (XPS)", "surface": "α-cristobalite SiO₂(101) with 4.9 single silanols per nm²", "species": "What this step leaves on the surface.", "step": "First ligand exchange, on α-cristobalite SiO₂(101) with 4.9 single silanols per nm²: HfCl₄ binds at O–H and loses Cl as HCl", "equation": "O–H* + HfCl₄ → O–HfCl₃* + HCl", "notation": "A star marks what is bound to the surface.", "molecules": ["HfCl₄, hafnium tetrachloride", "HCl, hydrogen chloride"], "structure_from": "r²SCAN+rVV10 in our DFT code relaxed it, after a search with a learned potential. In that functional the step's energy is -0.65 eV, where a negative one is downhill. That doesn't show that the step occurs, and the product may have lower forms.", "series": ["Core levels after a step on several surfaces: HfCl₄ binds at X–H and loses Cl as HCl, changing the surface", "Core levels after a step on α-cristobalite SiO₂(101) with 4.9 single silanols per nm²: MCl₄ binds at O–H and loses Cl as HCl, changing the central atom M", "Core levels after a step on α-cristobalite SiO₂(101) with 4.9 single silanols per nm²: HfL₄ binds at O–H and loses L as HL, changing the ligand L", "Core levels after a step on α-cristobalite SiO₂(101) with 4.9 single silanols per nm²: a precursor of Hf binds at O–H and loses Cl as HCl, changing the rest of the precursor", "Core levels after a step on α-cristobalite SiO₂(101) with 4.9 single silanols per nm²: HfCl₄ loses one Cl after another, the first as it arrives from the gas, changing the number of ligands already lost"], "slab": "The slab was cut from the bulk crystal, with two sheets of tetrahedra. Its lowest layers are held at the bulk's places, and their cut bonds are capped with H. Its top was annealed with the learned potential PET-MAD-S 1.6, and r²SCAN+rVV10 then chose among several forms. Here its cell has 64 O, 32 Si, 15 H, Hf and 3 Cl in all, on 1.63 nm², which makes 0.61 of the added species per nm².", "definition": "A binding energy is the energy that takes one electron out of that atom's core shell, with the other electrons relaxed and the nuclei held, as in the main line of an X-ray photoelectron spectrum (XPS). It counts from the clean face's vacuum level, with the substrate's own lines held where they are on the clean face, as spectra are aligned in practice. A measured spectrum counts from the sample's Fermi level, and so lies several eV lower, so it's the distances between the lines here, the substrate's included, that compare with one. A shift is this line less the other, so that a positive one is a higher binding energy. Its initial-state part is the change in the depth of the shell's Kohn–Sham level without a hole, and its final-state part is the rest, which is negative where the hole is better screened. Satellites, multiplets and vibrations are left out.", "method": "Plane-wave PAW DFT in VASP 6.6.1, in r²SCAN, HSE06 and PBEsol, all on that one structure, with a cutoff of 450 eV, real-space projectors, Gaussian smearing of 0.05 eV, the Γ point, and the Coulomb kernel cut off across the vacuum. The PAW files are O, Si_GW, H, Hf_sv_GW and Cl_GW. Each energy is the difference of two self-consistent total energies, with and without the hole (ΔSCF). The hole is spherical and has no spin, and the rest of the core is frozen. The runs have no spin. The electron leaves the slab. Our own classical correction turns the thin slab, with a hole in every cell, into a thick solid with one hole. It treats the hole as a charge in a layered dielectric (after Komsa and Pasquarello, Phys. Rev. Lett. 110, 095505, 2013), whose permittivity is the slab's own answer to a field in r²SCAN. With a hole the bands' fillings are held, with few or no empty bands, so VASP's warnings of too few bands and of their order are expected. The energy is minimised until a step gains under 3 meV, or for at most 16 steps (twice, if those still gain over 30), in PBEsol from the ground state's orbitals, and then in each other functional from the last one's. That aims at the state which grows out of the ground state, though where the hole pulls an empty level down, electrons can drift into it. Charges are Bader's, from critic2, and count the hole's own. They're only a rough guide to a shift, since a hole makes its atom's basin swell, and the border between two atoms of one element moves easily. So a species' gain of Bader electrons overstates what the hole draws from the slab, most of all where its atom is bonded to the surface. A bond here is a distance within about 0.4 Å of the sum of two covalent radii.", "scale": "The calculation gives only differences, so each functional is made to match one measured line of each element, which no shift depends on: Hf 4f7/2 at 14.2 eV from the Fermi level in hafnium (as given by the X-Ray Data Booklet), with HSE06 made to match r²SCAN on HfCl4 gas instead; Cl 2p3/2 at 207.39 eV in HCl gas (as given by Beach, 1985); O 1s at 539.9 eV in H2O gas (as given by Ozaki et al., 2016); Si 2p3/2 at 107.1 eV in SiH4 gas (our estimate from the 107.3 eV that Ozaki et al., 2016 give for Si 2p, which we take for the doublet's centre). ", "known_errors": "Our lab check was on OH, water and small molecules on oxides, half of them on TiO₂. r²SCAN missed 14 measured shifts between two lines of one element in one sample by 0.30 eV on average, or 11% of their mean size (HSE06 by 0.31 eV and PBEsol by 0.29 eV), and by 1.1 at most, and had the right sign in 14 of the 14 of 0.2 eV or more. It missed 4 distances between lines of unlike elements by 0.34 eV on average, or 0.16% (HSE06 by 0.26 eV and PBEsol by 0.53 eV), and by 0.5 at most. That met our own marks. It had no case like this one, with such a species on this sort of substrate, so these values' errors may be larger. A transition metal's own line in a compound is less sure: r²SCAN missed 6 measured shifts of Ti, Cr, Fe and Co between gases by 0.45 eV on average, or 18% (HSE06 by 0.30 eV). The scale of Hf is set in a metallic crystal, and carries over to other materials less well. On such scales r²SCAN's binding energies of gases were off from measurements by -0.1 to +0.1 eV for Sn, -1.2 to -0.3 eV for Ti, -1.1 to -0.3 eV for Cr, +0.3 to +0.4 eV for Fe and +0.2 to +0.9 eV for Co (at most 0.3%), and no other element was tested. A distance between such a line and another element's has that error too, and shifts between like compounds should be surer. On the molecules by which we chose the PAW files, r²SCAN's shifts differed on average from those of all-electron PySCF, whose whole core relaxes, by 0.04 eV for Hf (2%; 3 molecules; 0.25 eV in the final-state part alone), 0.09 eV for Cl (3%; 7 molecules; 0.03 eV in the final-state part alone), 0.03 eV for O (2%; 8 molecules; 0.05 eV in the final-state part alone) and 0.18 eV for Si (7%; 6 molecules; 0.11 eV in the final-state part alone). In tests on a few insulators and semiconductors, a line moved by 0.03 eV on average and 0.16 at most with the holes twice as far apart, at the same coverage (21 holes, in PBEsol); by 0.03 eV on average and 0.10 at most with a thicker slab (9 holes, in PBEsol); by 0.01 eV on average and 0.08 at most with a finer k-mesh (15 holes, in PBEsol); by 0.03 eV on average and 0.13 at most with a cutoff of 600 eV and exact projectors (9 holes, in r²SCAN). Between our thin slabs of one compound, the distance of the substrate's own lines from each other varies by up to about 0.4 eV (0.7 in SrTiO₃). No shift of a surface species from a free molecule was checked against measurements, and such a one also has the error of the face's vacuum level. The lines are for this coverage, and include the field of the species in the other cells. In three PBEsol tests outside metals, a quarter of the coverage moved a line by 0.14 to 0.37 eV, or 14 to 27% of the species' change to the vacuum level. A line also depends on its structure: bonds 0.02 Å shorter moved one molecule's Hf 4f by 0.22 eV.", "substrate": {"about": "Its own lines are of a hole on one atom near the clean slab's middle, which is only 4 Å under its outermost atoms, moved by their initial-state shifts to the mean of that element's atoms there.", "binding_energy_eV": {"Si 2p3/2": {"r²SCAN": 108.64, "HSE06": 108.69, "PBEsol": 108.4}, "O 1s": {"r²SCAN": 537.97, "HSE06": 537.95, "PBEsol": 537.94}}, "electronic_permittivity_in_the_slab's_middle_in_r²SCAN": 2.2, "change_of_the_vacuum_level_from_the_clean_face's_in_r²SCAN_eV": 0.41}, "lines": [{"line": "Hf 4f7/2", "atom": "Hf1", "which_is": "Hf in Cl3Hf, bonded to 3 Cl, and to 2 O of the surface", "atoms_like_it_with_itself": 1, "bond_lengths_ang": {"Cl": [2.33, 2.36, 2.38], "surface O": [1.92, 2.35]}, "height_over_the_clean_face's_outermost_heavy_atom_ang": 1.2, "binding_energy_eV": {"r²SCAN": 23.26, "HSE06": 23.28, "PBEsol": 22.84}, "shifts": [{"from": "free HfCl4's Hf bonded to 4 Cl", "eV": {"r²SCAN": -1.01, "HSE06": -0.99, "PBEsol": -1.05}, "initial-state_part_in_r²SCAN_eV": -0.42, "final-state_part_in_r²SCAN_eV": -0.59}], "in_r²SCAN": {"bader_charge_without_and_with_the_hole_e": [2.47, 2.52], "species'_gain_of_bader_electrons_with_the_hole": 0.3, "correction_for_the_hole's_images_already_included_eV": 2.21}}, {"line": "Cl 2p3/2", "atom": "Cl2", "which_is": "Cl in Cl3Hf, bonded to Hf", "atoms_like_it_with_itself": 3, "bond_lengths_ang": {"Hf": [2.38]}, "hydrogen_bonds": ["accepted from O, 2.27 Å from the H"], "height_over_the_clean_face's_outermost_heavy_atom_ang": 1.5, "binding_energy_eV": {"r²SCAN": 204.85, "HSE06": 204.87, "PBEsol": 204.85}, "shifts": [{"from": "free HfCl4's Cl bonded to Hf", "eV": {"r²SCAN": -1.28, "HSE06": -1.28, "PBEsol": -1.29}, "initial-state_part_in_r²SCAN_eV": -0.6, "final-state_part_in_r²SCAN_eV": -0.68}], "in_r²SCAN": {"bader_charge_without_and_with_the_hole_e": [-0.63, 0.09], "species'_gain_of_bader_electrons_with_the_hole": 0.16, "range_of_the_like_atoms'_initial-state_shifts_from_this_one_eV": [-0.32, 0.08], "correction_for_the_hole's_images_already_included_eV": 2.2}}, {"line": "O 1s", "atom": "O3", "which_is": "surface O bonded to H and Si, and to Hf of the species", "atoms_like_it_with_itself": 1, "bond_lengths_ang": {"H": [0.98], "Si": [1.67], "species Hf": [2.35]}, "hydrogen_bonds": ["donated to O, 2.13 Å from the H"], "height_over_the_clean_face's_outermost_heavy_atom_ang": 0.0, "binding_energy_eV": {"r²SCAN": 539.32, "HSE06": 539.34, "PBEsol": 539.21}, "shifts": [{"from": "the substrate's own line", "eV": {"r²SCAN": 1.35, "HSE06": 1.38, "PBEsol": 1.27}, "initial-state_part_in_r²SCAN_eV": 1.25, "final-state_part_in_r²SCAN_eV": 0.1}], "in_r²SCAN": {"bader_charge_without_and_with_the_hole_e": [-1.49, -0.93], "correction_for_the_hole's_images_already_included_eV": 2.07}}, {"line": "O 1s", "atom": "O4", "which_is": "surface O bonded to Si, and to Hf of the species", "atoms_like_it_with_itself": 1, "bond_lengths_ang": {"Si": [1.62], "species Hf": [1.92]}, "height_over_the_clean_face's_outermost_heavy_atom_ang": -0.3, "binding_energy_eV": {"r²SCAN": 537.3, "HSE06": 537.28, "PBEsol": 537.32}, "shifts": [{"from": "the substrate's own line", "eV": {"r²SCAN": -0.67, "HSE06": -0.67, "PBEsol": -0.63}, "initial-state_part_in_r²SCAN_eV": -0.02, "final-state_part_in_r²SCAN_eV": -0.65}], "in_r²SCAN": {"bader_charge_without_and_with_the_hole_e": [-1.42, -0.82], "correction_for_the_hole's_images_already_included_eV": 2.09}}], "agreement_of_the_functionals": {"shifts_whose_sign_they_agree_on": 4, "shifts_whose_sign_they_disagree_on": 0, "their_mean_span": "0.06 eV, or 5% of the shifts' mean size"}, "clean_face's_top_atoms'_binding_energies_in_r²SCAN_eV": ["O bonded to H and Si, 0.3 Å deep: 538.52", "O bonded to 2 Si, 1.3 Å deep: 538.13", "O bonded to 2 Si, 1.9 Å deep: 538.04", "O bonded to 2 Si, 2.9 Å deep: 537.98"], "structure": {"about": "In Å, with z along the outward normal. The atoms with lines are numbered, and the rest of the species and the slab's nearest atoms follow.", "cell_ang": [[12.857, 0.0, 0.0], [-2.052, 12.692, 0.0], [0.0, 0.0, 21.0]], "atoms": ["Hf1 0.00 0.00 0.00", "Cl2 0.88 2.20 0.24", "O3 1.96 -0.18 -1.28", "O4 -1.06 -0.36 -1.56", "Cl -1.74 0.31 1.52", "Cl 0.90 -1.97 0.95", "H 2.28 -1.10 -1.28", "Si -1.46 -0.96 -3.01", "Si 2.33 0.66 -2.68", "H -1.06 3.06 -0.54", "H 1.90 -3.50 -0.86", "O -0.66 -2.35 -3.18", "O 1.00 1.51 -3.00", "O -0.98 0.13 -4.12", "O 2.56 -0.47 -3.80", "O -3.02 -1.30 -3.21", "O 3.59 1.64 -2.54", "O 2.29 -3.20 -1.68", "O -1.79 3.29 -1.14", "Si -0.19 1.54 -4.10", "O 4.72 -1.67 -2.96"]}, "run_times": ["the ground state of a slab in VASP, in PBEsol and then r²SCAN and then HSE06, with its answer to a field (115 atoms): 1,802 s on 16 vCPUs (Intel Xeon).", "a core hole of a slab in VASP, in PBEsol and then r²SCAN and then HSE06, 4 runs (115 atoms): 637 to 1,113 s each on 16 vCPUs (AMD EPYC)."]}